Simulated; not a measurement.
{"formula": "AgPd2F5", "space_group": "C2/m", "property": "altermagnetism and spin splitting", "method": {"name": "r²SCAN", "program": "dft", "known_error": "Its classing of a given order agreed with a second analysis for all 137 antiferromagnets in our tests, so it is as sure as the calculated order and structure."}, "notes": ["The remaining notes are on the crystal's structure and ground state.", "r²SCAN can choose the wrong magnetic order, or give one to a crystal that really has none."], "caution": "The crystal's structure or ground state is in some doubt; see the notes after the results.", "values": {"is_altermagnet": false, "largest_spin_moment_within_a_sphere_μB": 1.36, "best_other_order_less_best_altermagnet_meV_per_magnetic_atom": -8.1}, "structure": {"cell": {"a": 11.661, "b": 7.066, "c": 6.093, "beta": 114.2}, "sites": [["Ag", "4i", 0.4157, 0, 0.6427], ["Pd", "2a", 0, 0, 0], ["Pd", "2c", 0, 0, 0.5], ["Pd", "4e", 0.25, 0.25, 0], ["F", "4i", 0.3636, 0, 0.0794], ["F", "8j", 0.1232, 0.197, 0.174], ["F", "8j", 0.1259, 0.2049, 0.6239]], "relaxed_in": "r²SCAN", "starting_structure": "a calculated one, made by putting other elements into a structure from the Materials Project or the Crystallography Open Database and relaxing it with the learned potential PET-OMat"}, "ground_state": {"method": "r²SCAN", "program": "dft", "energy_above_hull_meV_per_atom": 56, "magnetic_order": "antiferromagnetic"}, "notes_on_the_results": {"notes": ["In the calculated order, spins are parallel out to 3.53 Å, and opposed in all of the Pd3–Pd3 pairs at 5.83 Å and in all at 6.09 Å. An element's sites are numbered as they come in the structure. The real crystal's pattern can be another.", "It isn't an altermagnet, since a translation takes one spin's atoms to the other's, which makes the two spins' bands the same at every k-point. Of the orders that were searched, the best altermagnet lies 8.1 meV per magnetic atom higher. That compares the best order of each sort on the structure and k-points of the search's rougher runs, and so leaves out what each gains by relaxing.", "The remaining notes are on the crystal's structure and ground state.", "The crystal's relaxation began in space group Imma with 16 atoms in the primitive cell, and didn't keep that symmetry.", "Without a U, the gap in r²SCAN of a compound with moments on an open d shell can be several times too narrow."]}}